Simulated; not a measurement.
{"formula": "NbSi", "space_group": "P2_13", "property": "orbital make-up of the electronic states", "method": {"name": "r²SCAN, with Löwdin's projections of the states", "program": "our DFT code", "known_error": "In our tests on 61 crystals, our DFT code and VASP agreed within 0.05 eV on a centre and 1 point on a share nine times in ten, but another choice of orbitals often changes a share by 10 to 60% of itself, and typically moves a centre by 0.1 eV, or by 0.3 for an early metal's d and 0.7 for a metal's p."}, "notes": ["Our DFT code projects the states on free atoms' orbitals, made orthogonal by Löwdin's method, and our own script averages over energy, so counts and shares are approximate.", "A shell's centre is the mean energy of the middle 80% of its filled states, over all its element's atoms, and its marks are the means around their 10% and 90% points. Its count includes its share of the bonds, so a formally empty shell has one too.", "Energies are from the Fermi level, and states are counted down to −17 eV. A shell may have gaps between its marks, so its centre is a mean and needn't be a level. Weight in a distant band can pull a mark far out, and the centre too.", "Densities of states are of both spins, and are converged to about 5%, except beside narrow peaks and in dips. Those at the Fermi level are averaged over about 0.1 eV, so beside a steep edge they take in its tail.", "The rest of the states lies in shells that aren't named, such as most elements' outer s, or in no orbital, as between the atoms. Most metals' empty p shells aren't projected on, so their neighbours' counts and shares take in part of that weight."], "values": {"filled_shells": {"Nb 4d": {"electrons_per_atom": 4.3, "centre_eV": -2.29, "lower_mark_eV": -6.2, "upper_mark_eV": -0.6}, "Si 3p": {"electrons_per_atom": 2.7, "centre_eV": -2.99, "lower_mark_eV": -6.3, "upper_mark_eV": -0.8}}, "states_at_the_fermi_level_per_eV_per_atom": 0.41, "mean_states_per_eV_per_atom_in_ranges_from_the_fermi_level": {"−1.5 to 0 eV": 0.84, "−0.3 to 0 eV": 0.56, "0 to 0.3 eV": 0.32, "0 to 1.5 eV": 0.5}, "shares_at_the_fermi_level_percent": {"Nb 4d": 71, "Si 3p": 24, "the rest": 6}, "states_at_the_fermi_level_per_eV_per_atom_of_its_element": {"Nb 4d": 0.58, "Si 3p": 0.19}}, "structure": {"cell": {"a": 5.044}, "sites": [["Nb", "4a", 0.1105, 0.1105, 0.1105], ["Si", "4a", 0.4031, 0.4031, 0.4031]], "relaxed_in": "r²SCAN", "starting_structure": "a guess, made by putting other elements into a known structure and scaling its cell"}, "ground_state": {"method": "r²SCAN", "program": "our DFT code", "energy_above_hull_meV_per_atom": 177, "magnetic_order": "none"}, "notes_on_the_results": {"notes": ["Within 1.5 eV of the Fermi level the density of states, per eV and atom and averaged over about 0.1 eV, is highest (1.57) at −1.45 eV. It stays above half of that from −1.63 to −0.88 eV, which reaches beyond those 1.5 eV. Within 1.5 eV of the Fermi level it is lowest (0.31) at +0.15 eV.", "The remaining notes are on the crystal's structure and ground state.", "Another structure of this formula, one from Alexandria in space group Cmcm, lies 136 meV per atom below the crystal."]}, "run_times": {"this_property": ["Our DFT code, r²SCAN single point with density of states (8 atoms, 7×7×7 k-mesh, 13×13×13 k-mesh for the density of states): 36 s on 4 vCPUs (AMD EPYC)."]}}